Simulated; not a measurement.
{"title": "Electromigration: the electrons' wind on dissolved Al as it jumps into a vacancy of Ru", "method": "Plane-wave PAW DFT, at 570 eV with a Fermi–Dirac smearing of 0.1 eV and no spin–orbit coupling, in a cell of 72 sites at the cold lattice. r²SCAN relaxed this named jump's ends, from shaken starts, and its path, by a nudged elastic band of five images, and searched its start and top for lower electronic states. Other routes through the crystal weren't searched here. On a spline through that band, and with no further relaxation, 9 images (half of them by symmetry) gave self-consistent Hamiltonians on 6×6×6 k-points, which the program projected on s, p and d orbitals on 2×2×2. The highest energy is that of a parabola through the top three. The wind is from our own script, and not from that program. It sets each Hamiltonian into the infinite crystal, solves for the scattered waves at the Fermi level (broadened by 0.06 eV) to all orders, fills them as a current would with one relaxation time for all, and sums their work on the atom and its yielding neighbours. Between images it interpolates the Hamiltonians by a cubic, and takes more points of that wherever the force peaks. PBEsol, RPBE and LAK take the same path, scaled to each one's own volume of the crystal, and start from the same spin state. This is a jump in the bulk, whereas atoms in a thin line mostly move along its boundaries and faces. LAK's energies aren't given.", "our tests": "From cells of 64 sites to ones of 108 or 125, r²SCAN's K changed by 1 to 11% for the own atoms of Al, Cu and Mo, by 9 µΩ·cm (over half of a value near zero) for Rh's, and by 40% for Ni in NiAl. From about 100 sites to twice as many, it changed by 7% for that jump and by 4% for one of Al in CuAl2. Twice as many images changed it by 2% or less for Mn in Cu and Nb in Al3Nb, by 3 and 12 µΩ·cm (17% and nearly all, of values near zero) for Ir in IrAl and Rh in RhSi, and by 6 to 48% for Co in Cu, Rh, Ir, W and Co2Si, whose electronic state seems to switch on the way. A band of 11 images changed it by at most 5% in five crooked jumps, and twice the broadening raised Mo's by 11%. On unrelaxed jumps in PBEsol, a rough second route through the program's own linear response gave the force at the top within about 15% in Cu and Al and 35% in Mo. The single relaxation time is untested, and matters most where electrons and holes nearly cancel.", "lab check": "This method missed its lab check. Against 14 firmly measured effective charges times resistivities, nearly all in noble or simple metals, the main method had the wrong sign in 1 (sodium, whose cold cell distorted), and erred by a factor of 1.7 on average, with a wrong sign counted as tenfold. Against 14 less certain ones it had the wrong sign in 4, and the factor was 3.3. In transition metals its sign was wrong in 3 of 4. Most measurements include the direct force, and laboratories differ severalfold. We found none for Ru, Mo, Rh, Ir, W or a compound.", "host": {"formula": "Ru", "structure": "hcp", "space group": "P6_3/mmc (194)", "a, b and c in r²SCAN, Å": [2.705, 2.705, 4.264]}, "jump": {"sites": "from the Ru site to another", "length, Å": 2.64, "in units of a, b and c": [0.33, 0.67, 0.5], "its path, in r²SCAN": "With its copies this jump leads through the whole crystal."}, "result": {"about": "K is the current's work over the whole jump, divided by the jump's length, the charge e and the current density. It's negative where the atom is pushed along the electrons' flow, towards the anode, and K over the metal's resistivity is the wind's part of this jump's effective charge Z*. The field's direct force isn't in it. An element's measured Z* combines all the jumps that carry it through the crystal, and a solute's also has the flow of vacancies around it.", "the wind's coefficient K, in µΩ·cm, for a current along the jump": {"r²SCAN": 70, "PBEsol": 70, "RPBE": 71, "LAK": 69}, "K with the Fermi level 0.05 eV lower and higher, in r²SCAN": [71, 68], "direction": "As calculated, with the current along the jump, the wind pushes it against the electrons' flow in each method, and their range is 3% of their mean. K's real sign may be the opposite, since this method often had the wrong sign against the few, uncertain measurements in transition metals.", "K for other currents, over the jump's length in their direction, in r²SCAN": {"along c": 80, "across c": 51}, "the size of its mean force at 10 MA/cm², in r²SCAN, eV/µm": 0.07, "the highest energy over the start, with no current, eV": {"r²SCAN": 0.87, "PBEsol": 0.86, "RPBE": 0.79}, "rates": {"about": "The common logarithm of (kT/h) exp(−E/kT), per second, for this jump once the vacancy is there, with the highest energy as E. The prefactor is assumed, so it may be a power of ten or two off. In our tests, larger cells changed such barriers by up to 7%, or by up to about 2.5 powers of ten at 105 °C.", "105 °C": {"r²SCAN": 1.3, "PBEsol": 1.4, "RPBE": 2.4}, "400 °C": {"r²SCAN": 6.6, "PBEsol": 6.7, "RPBE": 7.2}}}, "along the path, in r²SCAN": {"the atom's progress along the jump at each image, Å": [0.07, 0.36, 0.67, 1.0, 1.32, 1.64, 1.97, 2.28, 2.58], "energy at each image, eV": [0.0, 0.15, 0.47, 0.76, 0.87, 0.76, 0.47, 0.15, 0.0], "K in each stretch between images, µΩ·cm": [168, 111, 37, -12, -12, 37, 111, 168], "its nearest atoms in r²SCAN, Å": {"at the start": ["2 Ru at 2.63", "2 Ru at 2.67", "3 Ru at 2.70", "1 Ru at 2.71", "1 Ru at 2.72", "2 Ru at 2.75"], "at the top": ["4 Ru at 2.43"]}, "the whole defect's resistivity, µΩ·cm per at.%": {"by our script, with Ziman's formula, along the jump": {"at the start": 10.5, "at the middle image": 11.1}, "at the start, as a mean over directions": {"by that formula": 11.9, "by the program's own solver, in r²SCAN": 11.6}}}, "series": ["The electrons' wind on dissolved Al in conductors for wiring", "The electrons' wind on atoms that jump 2.64 Å into a vacancy of Ru"], "structures, in r²SCAN": {"crystal": {"primitive vectors, Å": [[2.7045, 0.0, 0.0], [-1.3523, 2.3422, 0.0], [0.0, 0.0, 4.2635]], "atoms, Å": ["Ru 0 1.5615 1.0659", "Ru 1.3523 0.7807 3.1976"], "supercell, in primitive vectors": [[2, 4, 0], [-4, -2, 0], [0, 0, 3]]}, "the jump's two sites, Å": [[0.0, 1.5615, 1.0659], [0.0, 3.1229, 3.1976]], "the atom and its nearest at the start, from its first site": ["Al 0 0.033 0.059", "Ru 1.344 -0.773 2.171", "Ru -1.345 -0.773 2.171", "Ru 1.331 2.343 0.004", "Ru -1.331 2.343 0.004", "Ru 0 1.559 -2.166", "Ru -2.702 0.015 0.015", "Ru 2.702 0.015 0.015", "Ru -1.346 -0.781 -2.154", "Ru 1.346 -0.781 -2.154", "Ru -1.351 -2.358 0", "Ru 1.35 -2.358 0", "Ru 2.694 1.567 2.134", "Ru -2.694 1.567 2.134", "Ru 0 -3.12 2.135", "Ru 2.697 1.562 -2.114", "Ru -2.697 1.562 -2.114", "Ru 0 -3.123 -2.122", "Ru 0 0.032 4.267", "Ru 0 -0.001 -4.253"], "the atom and its nearest at the top, from its first site": ["Al 0 0.781 1.066", "Ru 1.396 2.419 -0.072", "Ru -1.396 -0.857 2.204", "Ru 1.396 -0.857 2.204", "Ru -1.396 2.419 -0.072", "Ru 2.666 1.545 2.13", "Ru -2.666 0.017 0.002", "Ru -2.666 1.545 2.13", "Ru 2.666 0.017 0.002", "Ru 0 0.014 4.268", "Ru 0 1.547 -2.136", "Ru 1.347 -2.332 -0.004", "Ru -1.347 3.894 2.136", "Ru 1.347 3.894 2.136", "Ru -1.347 -2.332 -0.004", "Ru 1.32 2.32 4.262", "Ru -1.32 -0.759 -2.13", "Ru 1.32 -0.759 -2.13", "Ru -1.32 2.32 4.262", "Ru 0 -3.119 2.128", "Ru 0 4.68 0.004"]}, "run_times": ["r²SCAN relaxation of the perfect crystal (2 atoms): 9 s on 8 vCPUs (AMD EPYC).", "r²SCAN relaxations and nudged elastic band in the DFT code (71 atoms): 2,559 s on 16 vCPUs (AMD EPYC).", "r²SCAN single points along a jump, with their models in local orbitals, in the DFT code (71 atoms): 1,788 s on 16 vCPUs (AMD EPYC).", "PBEsol stresses of the perfect crystal, for its volume, in the DFT code (2 atoms): 14 s on 8 vCPUs (AMD EPYC).", "PBEsol single points along a jump, with their models in local orbitals, in the DFT code (71 atoms): 4,054 s on 16 vCPUs (Intel Xeon).", "RPBE stresses of the perfect crystal, for its volume, in the DFT code (2 atoms): 15 s on 8 vCPUs (AMD EPYC).", "RPBE single points along a jump, with their models in local orbitals, in the DFT code (71 atoms): 1,200 s on 16 vCPUs (AMD EPYC).", "LAK stresses of the perfect crystal, for its volume, in the DFT code (2 atoms): 19 s on 8 vCPUs (AMD EPYC).", "LAK single points along a jump, with their models in local orbitals, in the DFT code (71 atoms): 2,459 s on 16 vCPUs (Intel Xeon 6975P-C).", "r²SCAN residual resistivity in the DFT code (71 atoms): 339 s on 16 vCPUs (AMD EPYC)."]}